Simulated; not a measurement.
{"formula": "Cu3Sb", "space_group": "P6_3/mmc", "property": "Bader charges", "method": {"name": "r²SCAN, with Bader's analysis of the density", "program": "our DFT code", "known_error": "In our tests on over 100 crystals, our DFT code's and VASP's mean charges of an element differed by 0.01 e in the median, and by about 0.3 e at most, in perchlorates, where our DFT code's match a calculation with all the electrons."}, "notes": ["A Bader charge is not an oxidation state: in a salt it's usually smaller, and in an alloy it also counts how the atoms share the space.", "Our own script averages the atoms' charges, and gives any maximum of the density on a bond between two like atoms of a non-metal or metalloid to those atoms.", "Electrons between the atoms, as in an electride, count as an atom's unless the density has a maximum there.", "The values leave out spin–orbit coupling."], "values": {"mean_charges_e": {"Cu": 0.04, "Sb": -0.13}, "mean_basin_volumes_Å3": {"Cu": 12.3, "Sb": 21.3}}, "structure": {"cell": {"a": 5.638, "c": 4.233}, "sites": [["Cu", "6h", 0.8487, 0.6974, 0.25], ["Sb", "2c", "1/3", "2/3", 0.25]], "relaxed_in": "r²SCAN", "starting_structure": "a calculated one from the Alexandria database"}, "ground_state": {"method": "r²SCAN", "program": "our DFT code", "energy_above_hull_meV_per_atom": 89, "magnetic_order": "none"}, "run_times": {"this_property": ["Our DFT code, r²SCAN single point with Bader charges (8 atoms, 972 k-points): 34 s on 4 vCPUs (Intel Xeon)."]}}